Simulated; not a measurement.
{"formula": "PuTcB4", "space_group": "Pbam", "property": "a calculation that gave no result", "of": {"calculation": "a slab", "settings": {"faces": 3, "most_electrons": 2100, "hybrid_electrons": 1200, "states": true, "thickness": 12, "hybrid": false}, "face": "(0 4 1)"}, "method": {"name": "a slab, for the crystal as relaxed in r²SCAN", "program": "dft"}, "notes": ["The remaining notes are on the crystal's structure and ground state.", "A partly filled 5f shell has several states in r²SCAN, and a calculation can end in one that is up to 0.1 eV per atom above the lowest, with another gap and another ranking of the magnetic orders. In our tests, r²SCAN's volumes for metals with moments on plutonium ran from 6% too small to 10% too large.", "The ground state's moments on plutonium are the spins alone, without the orbital moments that spin–orbit coupling brings. The real moments on plutonium, and their order, may be quite different, and in many such metals they vanish.", "DFT can miss strong correlation in the 5f bands of plutonium, so the real states at the Fermi level may be quite different.", "r²SCAN can give a metal moments that are too large, or that the real one lacks, and can choose the wrong order."], "structure": {"cell": {"a": 5.971, "b": 11.562, "c": 3.613}, "sites": [["Pu", "4g", 0.1252, 0.1506, 0], ["Tc", "4g", 0.1331, 0.4095, 0], ["B", "4h", 0.0235, 0.6915, 0.5], ["B", "4h", 0.1126, 0.5469, 0.5], ["B", "4h", 0.1372, 0.9688, 0.5], ["B", "4h", 0.2129, 0.8151, 0.5]], "relaxed_in": "r²SCAN", "starting_structure": "a calculated one from the Materials Project"}, "ground_state": {"method": "r²SCAN", "program": "dft", "energy_above_hull_meV_per_atom": 0, "magnetic_order": "antiferromagnetic"}, "notes_on_the_results": {"notes": ["The slab of (0 4 1) gave no values. A run needed more time or memory than it was given."]}, "run_times": {"this_calculation": ["The learned potential PET-OMat, first guess at the structure, which DFT may not use (48 atoms): 8 s on 4 vCPUs (AMD EPYC).", "The learned potential PET-OMat, screening and relaxations of candidate slabs, 4 runs: from 82 s (at most 96 atoms, 1 face) to 8.0 min (at most 195 atoms, 8 faces) on 16 vCPUs (AMD EPYC), summing to 15 min.", "r²SCAN relaxation in a fixed cell, with its SCF unconverged, 2 runs (144 atoms, 14 k-points, spin-polarised, cell with vacuum): 62 min to 1.9 h each on 32 vCPUs (Intel Xeon).", "r²SCAN relaxation in a fixed cell, out of memory (144 atoms, 14 k-points, spin-polarised, cell with vacuum): 5 s on 32 vCPUs (Intel Xeon).", "r²SCAN relaxation in a fixed cell, 2 runs (spin-polarised, cell with vacuum): 14 min (48 atoms, 35 k-points, 6 steps) and 86 min (96 atoms, 20 k-points, 5 steps) on 16 vCPUs (Intel Xeon).", "r²SCAN single point, 4 runs (spin-polarised): from 5.8 min (48 atoms, 440 k-points) to 2.9 h (96 atoms, 40 k-points, cell with vacuum) on 16 vCPUs (Intel Xeon), summing to 3.6 h.", "Together these used 182 vCPU-hours."]}}